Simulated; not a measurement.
{"formula": "Hf2ZrFeCu2Al3", "space_group": "Amm2", "property": "orbital make-up of the electronic states", "method": {"name": "r²SCAN, with Löwdin's projections of the states", "program": "our DFT code", "known_error": "In our tests on 61 crystals, our DFT code and VASP agreed within 0.05 eV on a centre and 1 point on a share nine times in ten, but another choice of orbitals often changes a share by 10 to 60% of itself, and typically moves a centre by 0.1 eV, or by 0.3 for an early metal's d and 0.7 for a metal's p."}, "notes": ["Our DFT code projects the states on free atoms' orbitals, made orthogonal by Löwdin's method, and our own script averages over energy, so counts and shares are approximate.", "A shell's centre is the mean energy of the middle 80% of its filled states, over all its element's atoms, and its marks are the means around their 10% and 90% points. Its count includes its share of the bonds, so a formally empty shell has one too.", "Energies are from the Fermi level, and states are counted down to −12 eV, or −17 for Hf 5d, Zr 4d and Al 3p. A shell may have gaps between its marks, so its centre is a mean and needn't be a level. Weight in a distant band can pull a mark far out, and the centre too.", "Densities of states are of both spins, and are converged to about 5%, except beside narrow peaks and in dips. Those at the Fermi level are averaged over about 0.1 eV, so beside a steep edge they take in its tail.", "The rest of the states lies in shells that aren't named, such as most elements' outer s, or in no orbital, as between the atoms. Most metals' empty p shells aren't projected on, so their neighbours' counts and shares take in part of that weight.", "These states are calculated without spin–orbit coupling, which would split Hf 5d.", "The remaining notes are on the crystal's structure and ground state.", "r²SCAN puts the magnetic metals Cr, Fe and Co too low in energy beside many of their compounds, so one that has been made can seem unstable, most of all where that element is among its competing phases.", "r²SCAN can give a metal moments that are too large, or that the real one lacks, and can choose the wrong order."], "caution": "The crystal's structure or ground state is in some doubt; see the notes after the results.", "structure": {"cell": {"a": 4.071, "b": 11.175, "c": 6.39}, "sites": [["Hf", "4d", 0, 0.206, 0], ["Zr", "2a", 0, 0, 0.3818], ["Fe", "2a", 0, 0, 0.8002], ["Cu", "4e", 0.5, 0.1687, 0.294], ["Al", "2b", 0.5, 0, 0.038], ["Al", "4e", 0.5, 0.1207, 0.6737]], "relaxed_in": "r²SCAN", "starting_structure": "a calculated one from the Open Quantum Materials Database"}, "values": {"filled_shells": {"Hf 5d": {"electrons_per_atom": 3.1, "centre_eV": -2.04, "lower_mark_eV": -5.1, "upper_mark_eV": -0.3}, "Zr 4d": {"electrons_per_atom": 3.1, "centre_eV": -1.88, "lower_mark_eV": -4.8, "upper_mark_eV": -0.3}, "Fe 3d": {"electrons_per_atom": 6.9, "centre_eV": -1.77, "lower_mark_eV": -3.2, "upper_mark_eV": -0.5}, "Cu 3d": {"electrons_per_atom": 9.6, "centre_eV": -3.65, "lower_mark_eV": -4.2, "upper_mark_eV": -2.7}, "Al 3p": {"electrons_per_atom": 2.5, "centre_eV": -3.03, "lower_mark_eV": -6.4, "upper_mark_eV": -0.5}}, "states_at_the_fermi_level_per_eV_per_atom": 0.69, "mean_states_per_eV_per_atom_in_ranges_from_the_fermi_level": {"−1.5 to 0 eV": 0.82, "−0.3 to 0 eV": 0.76, "0 to 0.3 eV": 0.56, "0 to 1.5 eV": 0.47}, "shares_at_the_fermi_level_percent": {"Hf 5d": 33, "Fe 3d": 18, "Al 3p": 17, "Zr 4d": 16, "Cu 3d": 6, "the rest": 9}, "states_at_the_fermi_level_per_eV_per_atom_of_its_element": {"Hf 5d": 1.04, "Zr 4d": 1.01, "Fe 3d": 1.15, "Cu 3d": 0.18, "Al 3p": 0.36}}, "ground_state": {"method": "r²SCAN", "program": "our DFT code", "energy_above_hull_meV_per_atom": 60, "magnetic_order": "antiferromagnetic"}, "notes_on_the_results": {"notes": ["Within 1.5 eV of the Fermi level the density of states, per eV and atom and averaged over about 0.1 eV, is highest (1.06) at −0.55 eV. Within 1.5 eV of the Fermi level it is lowest (0.21) at +0.85 eV.", "The remaining notes are on the crystal's structure and ground state.", "A non-collinear magnetic order, of which none was calculated, is likely to be lower."]}, "run_times": {"this_property": ["Our DFT code, r²SCAN single point with density of states (18 atoms, 252 k-points, 1,200-point k-mesh for the density of states, spin-polarised): 5.1 min on 16 vCPUs (AMD EPYC)."]}}